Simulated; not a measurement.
{"formula": "RbF2", "space_group": "I4/mmm", "property": "magnetic ground state among collinear orders", "method": {"name": "r²SCAN", "program": "dft", "known_error": "On insulators without a U in our tests, it told rightly whether a magnet has a net moment or is an antiferromagnet in 124 of 135, missed measured ordered moments by 0.4 μB on average, and gave an order to 9 of 22 that really have none. Its competing phases and elements may have used any of our builds. Put on one zero, their energies agreed within 0.13 meV per atom in nine of ten, but about one magnetic run in fifty ended in another state."}, "notes": ["The moments are spins alone, and a site's is that within a sphere whose radius is about 0.4 of its atom's shortest bond.", "Where the moments lie on non-metals, the gap in r²SCAN can be far narrower than a hybrid functional's."], "caution": "Some of these results are doubtful; see the notes after them.", "structure": {"cell": {"a": 3.888, "c": 7.641}, "sites": [["Rb", "2a", 0, 0, 0], ["F", "4e", 0, 0, 0.3724]], "relaxed_in": "r²SCAN", "starting_structure": "a calculated one from the Alexandria database"}, "values": {"magnetic_order": "antiferromagnetic", "kind_of_order_is_decided_in_this_method": false, "net_moment_μB_per_formula_unit": 0.0, "site_moments_μB": {"F": [0.48, -0.48]}, "list_of_orders": [{"order": "the ground state's order (spins opposed in half of the F–F pairs at 3.33 Å, half at 3.89 Å and all at 5.69 Å)", "energy_meV_per_magnetic_atom": -0.4}, {"order": "spins opposed in half of the F–F pairs at 3.33 Å, all at 3.89 Å and all at 5.69 Å", "energy_meV_per_magnetic_atom": -0.4}, {"order": "spins opposed in half of the F–F pairs at 3.33 Å, none at 3.89 Å and all at 5.69 Å", "energy_meV_per_magnetic_atom": -0.4}, {"order": "parallel spins", "energy_meV_per_magnetic_atom": 0}]}, "ground_state": {"method": "r²SCAN", "program": "dft", "energy_above_hull_meV_per_atom": 0}, "notes_on_the_results": {"notes": ["By their coarse meshes of k-points, the list's energies can be several meV off.", "The lowest orders that were compared lie within 1 meV per magnetic atom of each other, so in this method the crystal would order only below about 10 K, if at all, unless other pairs of spins couple more strongly.", "The magnetic order is undecided, since the lowest states are too close to rank with confidence. One of them has a net moment of 1.0 μB per formula unit, and the values are for another. Spins are parallel out to 1.95 Å, and opposed in half of the F–F pairs at 3.33 Å and in half at 3.89 Å.", "This is the lowest state found from 12 collinear starts. The list's distances and energies, per F, are from rougher runs with fewer k-points, on the structure relaxed from parallel spins. With the full k-points, and relaxed only where that promised a gain, this state lies 0.4 meV per F below parallel spins. Relaxing this order promised next to no gain, so its structure is the one to which the parallel start relaxed. The gap depends on the order: in r²SCAN and on the same k-points, another state, with a net moment of 1.0 μB per formula unit, has a gap that is 0.14 eV narrower. The list leaves out further states, from 0.0 up."]}}